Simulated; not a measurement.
{"formula": "BaCuSi2P3", "space_group": "P2_1/m", "property": "infrared spectrum", "method": {"name": "r²SCAN, from the harmonic vibrations at Γ and the Born charges", "program": "dft", "known_error": "In our tests of r²SCAN on 200 measured infrared and Raman lines of 41 crystals, half of the frequencies were within 1.6% and nine in ten within 7%, soft ones worst, but no intensity was compared with a measurement."}, "notes": ["By symmetry, the optical modes are 12Ag + 9Bg, seen in Raman spectra alone; and 8Au + 10Bu, seen in infrared spectra alone.", "The lines are at their harmonic, transverse frequencies. Stability away from Γ wasn't calculated. Intensities are areas, averaged over directions and for a mole of the formula as it's written. A relative one has the largest as 100, and is null where symmetry forbids the line. Brackets give the direction of the field that is absorbed. Only the main shares of the kinetic energy are given. A line with no motion named may still stretch bonds."], "structure": {"cell": {"a": 4.56, "b": 10.198, "c": 6.97, "beta": 109.24}, "sites": [["Ba", "2e", 0.2207, 0.25, 0.0088], ["Cu", "2e", 0.4138, 0.25, 0.5973], ["Si", "4f", 0.231, 0.559, 0.5274], ["P", "2e", 0.9147, 0.25, 0.3685], ["P", "4f", 0.3785, 0.5539, 0.2467]], "relaxed_in": "r²SCAN", "starting_structure": "a calculated one from the Open Quantum Materials Database"}, "values": {"infrared_active_lines": 18, "strongest_line_cm-1": 474, "its_intensity_km_per_mol": 871, "total_intensity_km_per_mol": 2588, "highest_polar_longitudinal_frequency_cm-1": 503, "lines": [{"frequency_cm-1": 52, "symmetry": "Ag", "relative_intensity": null, "raman_active": true, "kinetic_energy": "Ba 50%, Cu 47%"}, {"frequency_cm-1": 64, "symmetry": "Ag", "relative_intensity": null, "raman_active": true, "kinetic_energy": "Ba 92%"}, {"frequency_cm-1": 67, "symmetry": "Bg", "relative_intensity": null, "raman_active": true, "kinetic_energy": "Ba 97%"}, {"frequency_cm-1": 71, "symmetry": "Au (∥ b)", "relative_intensity": 6, "raman_active": false, "kinetic_energy": "Ba 60%, Cu 15%"}, {"frequency_cm-1": 79, "symmetry": "Bu (⊥ b)", "relative_intensity": 2, "raman_active": false, "kinetic_energy": "Cu 59%, P 22%, Si 17%"}, {"frequency_cm-1": 83, "symmetry": "Bu (⊥ b)", "relative_intensity": 8, "raman_active": false, "kinetic_energy": "Ba 57%, Cu 28%"}, {"frequency_cm-1": 86, "symmetry": "Ag", "relative_intensity": null, "raman_active": true, "kinetic_energy": "Cu 69%, P 17%"}, {"frequency_cm-1": 87, "symmetry": "Au (∥ b)", "relative_intensity": 0, "raman_active": false, "kinetic_energy": "P 55%, Si 45%"}, {"frequency_cm-1": 99, "symmetry": "Ag", "relative_intensity": null, "raman_active": true, "kinetic_energy": "Cu 49%, Ba 41%"}, {"frequency_cm-1": 108, "symmetry": "Bu (⊥ b)", "relative_intensity": 16, "raman_active": false, "kinetic_energy": "Ba 59%, Cu 18%"}, {"frequency_cm-1": 114, "symmetry": "Bg", "relative_intensity": null, "raman_active": true, "kinetic_energy": "Cu 74%, P 24%"}, {"frequency_cm-1": 128, "symmetry": "Au (∥ b)", "relative_intensity": 0, "raman_active": false, "kinetic_energy": "P 51%, Si 40%"}, {"frequency_cm-1": 138, "symmetry": "Bu (⊥ b)", "relative_intensity": 0, "raman_active": false, "kinetic_energy": "Cu 34%, P 33%, Si 31%"}, {"frequency_cm-1": 149, "symmetry": "Au (∥ b)", "relative_intensity": 3, "raman_active": false, "kinetic_energy": "Si 47%, Cu 35%, P 19%"}, {"frequency_cm-1": 178, "symmetry": "Ag", "relative_intensity": null, "raman_active": true, "kinetic_energy": "P 65%, Si 30%"}, {"frequency_cm-1": 198, "symmetry": "Bg", "relative_intensity": null, "raman_active": true, "kinetic_energy": "P 61%, Si 38%"}, {"frequency_cm-1": 199, "symmetry": "Bu (⊥ b)", "relative_intensity": 4, "raman_active": false, "kinetic_energy": "P 54%, Si 40%"}, {"frequency_cm-1": 224, "symmetry": "Ag", "relative_intensity": null, "raman_active": true, "kinetic_energy": "P 72%, Si 26%"}, {"frequency_cm-1": 232, "symmetry": "Bg", "relative_intensity": null, "raman_active": true, "kinetic_energy": "P 54%, Si 44%"}, {"frequency_cm-1": 263, "symmetry": "Ag", "relative_intensity": null, "raman_active": true, "kinetic_energy": "P 72%, Cu 22%", "motion": "stretches Cu–P"}, {"frequency_cm-1": 264, "symmetry": "Bu (⊥ b)", "relative_intensity": 2, "raman_active": false, "kinetic_energy": "P 96%", "motion": "stretches Cu–P"}, {"frequency_cm-1": 268, "symmetry": "Bg", "relative_intensity": null, "raman_active": true, "kinetic_energy": "P 76%, Cu 22%", "motion": "stretches Cu–P"}, {"frequency_cm-1": 270, "symmetry": "Ag", "relative_intensity": null, "raman_active": true, "kinetic_energy": "P 96%", "motion": "stretches Cu–P"}, {"frequency_cm-1": 272, "symmetry": "Au (∥ b)", "relative_intensity": 22, "raman_active": false, "kinetic_energy": "P 70%, Cu 22%", "motion": "stretches Cu–P"}, {"frequency_cm-1": 279, "symmetry": "Bu (⊥ b)", "relative_intensity": 26, "raman_active": false, "kinetic_energy": "P 64%, Si 22%", "motion": "stretches Cu–P"}, {"frequency_cm-1": 313, "symmetry": "Bu (⊥ b)", "relative_intensity": 6, "raman_active": false, "kinetic_energy": "P 80%, Si 18%"}, {"frequency_cm-1": 337, "symmetry": "Ag", "relative_intensity": null, "raman_active": true, "kinetic_energy": "P 90%"}, {"frequency_cm-1": 339, "symmetry": "Au (∥ b)", "relative_intensity": 1, "raman_active": false, "kinetic_energy": "P 71%, Si 28%", "motion": "stretches Si–P"}, {"frequency_cm-1": 346, "symmetry": "Bg", "relative_intensity": null, "raman_active": true, "kinetic_energy": "P 84%"}, {"frequency_cm-1": 390, "symmetry": "Bg", "relative_intensity": null, "raman_active": true, "kinetic_energy": "Si 61%, P 39%", "motion": "stretches Si–P"}, {"frequency_cm-1": 396, "symmetry": "Ag", "relative_intensity": null, "raman_active": true, "kinetic_energy": "Si 58%, P 42%", "motion": "stretches Si–P"}, {"frequency_cm-1": 440, "symmetry": "Ag", "relative_intensity": null, "raman_active": true, "kinetic_energy": "Si 86%", "motion": "stretches Si–P"}, {"frequency_cm-1": 443, "symmetry": "Bu (⊥ b)", "relative_intensity": 75, "raman_active": false, "kinetic_energy": "Si 70%, P 30%", "motion": "stretches Si–P"}, {"frequency_cm-1": 470, "symmetry": "Au (∥ b)", "relative_intensity": 5, "raman_active": false, "kinetic_energy": "Si 57%, P 42%", "motion": "stretches Si–P"}, {"frequency_cm-1": 474, "symmetry": "Au (∥ b)", "relative_intensity": 100, "raman_active": false, "kinetic_energy": "P 51%, Si 49%", "motion": "stretches Si–P"}, {"frequency_cm-1": 480, "symmetry": "Bg", "relative_intensity": null, "raman_active": true, "kinetic_energy": "Si 67%, P 33%", "motion": "stretches Si–P"}, {"frequency_cm-1": 481, "symmetry": "Bu (⊥ b)", "relative_intensity": 21, "raman_active": false, "kinetic_energy": "Si 56%, P 44%", "motion": "stretches Si–P"}, {"frequency_cm-1": 499, "symmetry": "Bg", "relative_intensity": null, "raman_active": true, "kinetic_energy": "Si 72%, P 28%", "motion": "stretches Si–P"}, {"frequency_cm-1": 516, "symmetry": "Ag", "relative_intensity": null, "raman_active": true, "kinetic_energy": "Si 81%, P 19%", "motion": "stretches Si–P"}]}, "ground_state": {"method": "r²SCAN", "program": "dft", "energy_above_hull_meV_per_atom": 9, "magnetic_order": "none"}, "notes_on_the_results": {"notes": ["The Born charges, as means over directions and each element's atoms, are 2.97 for Ba, 0.10 for Cu, 1.79 for Si and −2.22 for P.", "The remaining notes are on the crystal's structure and ground state.", "At its size, the gap in r²SCAN is typically 20 to 40% too narrow, by our tests, and can be under half the real one."]}, "run_times": {"this_property": ["r²SCAN DFPT Γ-point phonons, permittivity and Born charges with their ground state (14 atoms, 90 k-points, 90-point k-mesh for the density and further k-points of its own for the field's response): 2.5 min on 16 vCPUs (AMD EPYC)."]}}